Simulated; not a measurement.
{"formula": "Ba5SrAu5", "space_group": "C2/m", "property": "orbital make-up of the electronic states", "method": {"name": "r²SCAN, with Löwdin's projections of the states", "program": "our DFT code", "known_error": "In our tests on 61 crystals, our DFT code and VASP agreed within 0.05 eV on a centre and 1 point on a share nine times in ten, but another choice of orbitals often changes a share by 10 to 60% of itself, and typically moves a centre by 0.1 eV, or by 0.3 for an early metal's d and 0.7 for a metal's p."}, "notes": ["Our DFT code projects the states on free atoms' orbitals, made orthogonal by Löwdin's method, and our own script averages over energy, so counts and shares are approximate.", "A shell's centre is the mean energy of the middle 80% of its filled states, over all its element's atoms, and its marks are the means around their 10% and 90% points. Its count includes its share of the bonds, so a formally empty shell has one too.", "Energies are from the Fermi level, and states are counted down to −12 eV, or −17 for Ba 5p. A shell may have gaps between its marks, so its centre is a mean and needn't be a level. Weight in a distant band can pull a mark far out, and the centre too.", "Densities of states are of both spins, and are converged to about 5%, except beside narrow peaks and in dips. Those at the Fermi level are averaged over about 0.1 eV, so beside a steep edge they take in its tail.", "The rest of the states lies in shells that aren't named, such as most elements' outer s, or in no orbital, as between the atoms. Most metals' empty p shells aren't projected on, so their neighbours' counts and shares take in part of that weight.", "The empty d shells of Ba and Sr are projected on for the shares, and not for the counts.", "The d shells of Ba and Sr are wide enough to take in part of the neighbours' states, so their weight at the Fermi level can be too high.", "These states are calculated without spin–orbit coupling, which would split Au 5d and Ba 5p."], "values": {"filled_shells": {"Ba 5p": {"electrons_per_atom": 6.0, "centre_eV": -14.4, "lower_mark_eV": -14.6, "upper_mark_eV": -14.3}, "Au 5d": {"electrons_per_atom": 9.9, "centre_eV": -4.78, "lower_mark_eV": -5.0, "upper_mark_eV": -4.6}}, "states_at_the_fermi_level_per_eV_per_atom": 0.62, "mean_states_per_eV_per_atom_in_ranges_from_the_fermi_level": {"−1.5 to 0 eV": 0.42, "−0.3 to 0 eV": 0.56, "0 to 0.3 eV": 0.78, "0 to 1.5 eV": 1.19}, "shares_at_the_fermi_level_percent": {"Ba 5d": 54, "Sr 4d": 6, "Au 5d": 2, "the rest": 38}, "states_at_the_fermi_level_per_eV_per_atom_of_its_element": {"Ba 5d": 0.75, "Sr 4d": 0.43, "Au 5d": 0.021}}, "structure": {"cell": {"a": 14.807, "b": 6.574, "c": 9.35, "beta": 108.52}, "sites": [["Ba", "2a", 0, 0, 0], ["Ba", "4i", 0.3261, 0, 0.1719], ["Ba", "4i", 0.3292, 0, 0.6566], ["Sr", "2c", 0, 0, 0.5], ["Au", "2d", 0, 0.5, 0.5], ["Au", "4i", 0.1592, 0, 0.334], ["Au", "4i", 0.1634, 0, 0.8278]], "relaxed_in": "r²SCAN", "starting_structure": "a calculated one from the Alexandria database"}, "ground_state": {"method": "r²SCAN", "program": "our DFT code", "energy_above_hull_meV_per_atom": 35, "magnetic_order": "none"}, "notes_on_the_results": {"notes": ["Within 1.5 eV of the Fermi level the density of states, per eV and atom and averaged over about 0.1 eV, is highest (1.58) at +1.35 eV. Within 1.5 eV of the Fermi level it is lowest (0.035) at the lower end of that range."]}, "run_times": {"this_property": ["Our DFT code, r²SCAN single point with density of states, 2 runs (11 atoms, 144 k-points, 968-point k-mesh for the density of states): 70 to 77 s each on 16 vCPUs (AMD EPYC).", "Of these, the runs added for the analysis of the shells (methods run: r²SCAN) used 19 vCPU-minutes.", "Of these, the runs added for the analysis of the Fermi level (methods run: r²SCAN) used 21 vCPU-minutes.", "A calculation may also rest on runs that weren't added for it."]}}